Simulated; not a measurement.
{"formula": "Tl3Ce2YSe6", "space_group": "C2/m", "property": "band gap and magnetic moments under pressure", "method": {"name": "r²SCAN+rVV10, from cells of slightly less and more volume with the shape and atoms relaxed, at 0 K", "program": "dft", "known_error": "In our tests of r²SCAN on nine mostly stiff crystals without moments, the gap's dE/d ln V was on average 1.0 eV from the measured one and its dE/dP 7 meV per GPa, though a soft crystal's error per GPa can be many times that, and those tests say nothing of a magnet's slopes."}, "notes": ["Spin–orbit coupling is left out. With Tl it can narrow the gap or close it, and change its slope.", "The remaining notes are on the crystal's structure and ground state.", "r²SCAN leaves the 4f electron of trivalent Ce at the Fermi level, which can make an insulator a metal. A partly filled 4f shell has several states in r²SCAN, and a calculation can end in one that is up to 0.1 eV per atom above the lowest.", "r²SCAN+rVV10 can choose the wrong magnetic order, or give one to a crystal that really has none."], "caution": "Some of these results are doubtful; see the notes after them.", "values": {"gap_slope_with_pressure_meV_per_GPa": -20.4, "gap_slope_with_log_volume_eV": 0.87, "least_direct_gap_slope_with_log_volume_eV": 0.89, "log_moment_slope_with_log_volume": null, "hydrostatic_bulk_modulus_GPa": 42.8}, "structure": {"cell": {"a": 7.399, "b": 12.809, "c": 8.031, "beta": 107.88}, "sites": [["Tl", "2a", 0, 0, 0], ["Tl", "4g", 0, 0.3317, 0], ["Ce", "4h", 0, 0.1665, 0.5], ["Y", "2d", 0, 0.5, 0.5], ["Se", "4i", 0.2471, 0, 0.7125], ["Se", "8j", 0.2318, 0.3381, 0.7097]], "relaxed_in": "r²SCAN+rVV10", "starting_structure": "a calculated one from the Alexandria database"}, "ground_state": {"method": "r²SCAN+rVV10", "program": "dft", "energy_above_hull_meV_per_atom": 3, "band_gap_eV": 0.89, "magnetic_order": "ferromagnetic", "kind_of_order_is_decided_in_this_method": false}, "notes_on_the_results": {"notes": ["With 2% less and more volume (steps of 0.02 in ln V), and the shape and atoms relaxed, in the same magnetic order, the pressure changes by +0.90 and −0.81 GPa, which is a bulk modulus of 42.8 GPa. Each 1% of volume changes a by 0.32%, b by 0.33% and c by 0.35%, and the angles too.", "The r²SCAN+rVV10 gap changes by −19 meV when squeezed and by +16 meV when stretched, so dE/d ln V is 0.87 eV and dE/dP is −20.4 meV per GPa.", "The least direct gap changes by −19 meV when squeezed and by +17 meV when stretched, so its dE/d ln V is 0.89 eV and its dE/dP is −20.8 meV per GPa.", "The integral of the spin density's size, which is 0.19 μB per atom, changes by −0.15% when squeezed and by +0.14% when stretched, but some spins turn over, so no slope is given.", "Its elastic constants didn't settle whether the structure is mechanically stable, and these results are for it with its symmetry kept.", "A slope of under 1 eV in the volume is within the method's error, so even its sign is unsure.", "The remaining notes are on the crystal's structure and ground state.", "The magnetic order is undecided, since the lowest states are too close to rank with confidence.", "The magnetic order is in doubt, since the runs that ranked the orders may have filled the orbitals differently.", "Beside the open 4f shell of trivalent Ce, the gap in r²SCAN+rVV10 usually opens at the 4f levels, and one of this size was typically a third of HSE06's in our tests."]}, "run_times": {"this_property": ["r²SCAN+rVV10 relaxation in a fixed cell, with its SCF unconverged (12 atoms, 5×5×5 k-mesh, spin-polarised): 3.5 min on 16 vCPUs (Intel Xeon).", "r²SCAN+rVV10 relaxation in a fixed cell, 3 runs (12 atoms, 5×5×5 k-mesh, spin-polarised): from 3.8 min (3 steps) to 8.4 min (5 steps) on 32 vCPUs, summing to 19 min.", "r²SCAN+rVV10 relaxation in a fixed cell, 6 runs (12 atoms, 5×5×5 k-mesh, spin-polarised): from 89 s (3 steps) to 5.8 min (5 steps) on 16 vCPUs, summing to 23 min.", "r²SCAN+rVV10 single point with band energies, 4 runs (12 atoms, 5×5×5 k-mesh, spin-polarised): from 1.7 min to 9.9 min (both of those: bands at 48 k-points) on 16 vCPUs (Intel Xeon), summing to 24 min.", "Together these used 23 vCPU-hours."]}}